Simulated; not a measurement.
{"formula": "Sc3Mg8", "space_group": "R-3m", "property": "plasma frequency and Fermi velocity", "method": {"name": "r²SCAN", "program": "The DFT code and BoltzTraP2 26.3.1", "known_error": "In our tests on 28 metals, its plasma frequencies missed the measured ones by 13% in the median and were mostly too high, most of all in the magnets Fe and FeSn, at 1.7 and 2.6 times the measured."}, "notes": ["BoltzTraP2 interpolated the bands from 2378 irreducible k-points. The sums over the Fermi surface are at 300 K, without spin–orbit coupling. The plasma frequency is Drude's, unscreened. All electrons are taken to have one mean free path λ, which isn't calculated. Correlations that make electrons heavier are left out.", "These are the figures of the magnetic order that is given, and can change much with that order."], "caution": "The crystal's structure or ground state is in some doubt; see the notes after the results.", "structure": {"cell": {"a": 5.044, "c": 33.905}, "sites": [["Sc", "3a", 0, 0, 0], ["Sc", "6c", 0, 0, 0.4533], ["Mg", "6c", 0, 0, 0.0897], ["Mg", "6c", 0, 0, 0.1782], ["Mg", "6c", 0, 0, 0.2721], ["Mg", "6c", 0, 0, 0.3629]], "relaxed_in": "r²SCAN", "starting_structure": "a calculated one from the Alexandria database"}, "values": {"plasma_frequency_eV": 2.93, "rms_fermi_velocity_1e5_m_per_s": 3.69, "resistivity_times_mean_free_path_1e-16_ohm_m2": 22.8, "lowest_plasma_frequency_eV": 2.9, "highest_plasma_frequency_eV": 3.0, "resistivity_times_mean_free_path_along_best_axis_1e-16_ohm_m2": 22.3, "resistivity_times_mean_free_path_along_worst_axis_1e-16_ohm_m2": 23.0}, "ground_state": {"method": "r²SCAN", "program": "dft", "energy_above_hull_meV_per_atom": 13, "magnetic_order": "antiferromagnetic", "kind_of_order_is_decided_in_this_method": false}, "notes_on_the_results": {"notes": ["The plasma frequency is 2.90 eV in the ab plane and 3.00 along c, with a root mean square of 2.93. On their own k-mesh, these sums have 0.55 states per eV and atom at the Fermi level.", "The resistivity times λ is 23.0 × 10⁻¹⁶ Ω m² in the ab plane and 22.3 along c, with a harmonic mean of 22.8.", "The remaining notes are on the crystal's structure and ground state.", "The magnetic order is undecided, since the lowest states are too close to rank with confidence. Only some starts reach its moments, and DFT often gives such a metal moments that the real one lacks, so this one's may not be real."]}, "run_times": {"this_property": ["r²SCAN single point with band energies, 13 runs (22 atoms, 200 k-points, spin-polarised): from 59 s (bands at 128 k-points) to 4.0 min (bands at 594 k-points) on 16 vCPUs (AMD EPYC), summing to 31 min.", "BoltzTraP2, band interpolation and Boltzmann transport, 5 runs (22 atoms, 20 bands): from 4 s (50 irreducible k-points) to 33 s (2,378 irreducible k-points) on 4 vCPUs (AMD EPYC), summing to 59 s.", "Together these used 8.4 vCPU-hours."]}}